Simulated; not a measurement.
{"material": "amorphous Nb₀.₅Ti₀.₅O₁.₃₇N₀.₅₉ on GaN", "family": "amorphous insulators on GaN and silicon carbide", "design": {"channel": "GaN", "host": "Ti", "guest": "Nb", "share": 0.5, "nitrogen": 0.3}, "what": "one periodic stack of amorphous Nb₀.₅Ti₀.₅O₁.₃₇N₀.₅₉ and GaN(0001), with two interfaces", "formula": "Ga120Nb19Ti19H18N145O57", "method": "Quenched from the melt with the learned potential PET-MAD, and partly relaxed in r²SCAN with the channel's inner planes held. The barriers use this stack's line-up, HSE06 edges for the channel, and dielectric-dependent PBE0 edges for the vibrating glass. The channel is two mirrored halves, whose backs are capped with hydrogen and face each other across a gap.", "check_against_measurements": {"summary": "Barriers for holes were compared with 18 photoemission values from three groups, mostly of simple oxides on GaN. A change of insulator within one group's values was 0.63 eV off, against 1.03 eV for predicting no change, but among the metal oxides alone it was hardly better than predicting no change. Barriers for electrons failed the same check (1.6 eV off, no better than no change), and oxynitrides, the interface's own dipole and the other properties are unchecked.", "properties": {"barrier for holes": {"bar": "missed, with an error in a change of 0.63 eV, where 0.5 was allowed and predicting no change gives 1.03", "least_change_taken_as_resolved": "0.65 eV"}}, "failed": {"barrier for electrons": "an error in a change of 1.63 eV, against a bar of 0.50 and 1.60 for predicting no change"}}, "known_limit": "Against 12 measured cases on GaN and SiC, ten of this method's conduction edges were within about 0.8 eV, as often high as low. MgO's was about 3 eV too low, and that of an oxide of Al and Ti 1.5 eV too high. So a change in the barrier for electrons between insulators was no better than predicting none.", "caveats": ["By our own rule, a cell is partly crystallised if its cations' strongest Bragg peak is over half a perfect crystal's. Glassy ones have 0.15 to 0.4 of it, and some lie between.", "The hybrid's gaps of these glasses can miss those of real films by about 2 eV either way. Silica's is 9.9 eV against a measured 8.9 (Afanas'ev and Stesmans, 2000), and MgO's barriers on GaN are 2.3 eV for holes and 0.1 for electrons, against a measured 1.2 and 2.8 (Supardan and colleagues, 2019)."], "against_photoemission": "This very pair wasn't compared. In the check's TiO₂ on GaN, the insulator's conduction edge over the channel's valence edge is 0.53 eV above one group's measured value, and the barrier for holes is 0.34 eV above one group's measured value. Nitrogen moves the valence edge, and this design may miss by another amount.", "quench_ps": 14.4, "partly_crystallised": false, "strongest_bragg_peak_of_the_cations": 0.337, "barriers_ev": {"electrons": -0.114, "holes": 0.017}, "r2scan_gap_at_one_k_point_ev": 2.152, "largest_force_left_ev_angstrom": 0.075, "structure_from_learned_potential": {"lattice_angstrom": [[9.567, 5.524, 0.0], [-9.567, 5.524, 0.0], [0.0, 0.0, 46.436]], "sites_fractional": [["Ga", 0.0001, 0.4998, 0.6028], ["Ga", 0.1689, 0.8364, 0.6035], ["Ga", 0.9991, 0.9973, 0.6051], ["Ga", 0.1701, 0.3366, 0.6038], ["Ga", 0.334, 0.6689, 0.6035], ["Ga", 0.3369, 0.1708, 0.6039], ["Ga", 0.5009, 0.5023, 0.6051], ["Ga", 0.6695, 0.8353, 0.6047], ["Ga", 0.5016, 0.0001, 0.6038], ["Ga", 0.6674, 0.3351, 0.6041], ["Ga", 0.8328, 0.6688, 0.6019], ["Ga", 0.835, 0.1669, 0.6042], ["N", 0.1661, 0.6675, 0.5905], ["N", 0.3371, 0.0043, 0.5902], ["N", 0.1665, 0.166, 0.5918], ["N", 0.3351, 0.5012, 0.5896], ["N", 0.5036, 0.8355, 0.5903], ["N", 0.5024, 0.3368, 0.5903], ["N", 0.6644, 0.668, 0.5896], ["N", 0.8351, 0.0011, 0.5904], ["N", 0.6697, 0.1693, 0.5906], ["N", 0.8335, 0.5003, 0.5904], ["N", 0.001, 0.8349, 0.5892], ["N", 0.0012, 0.3328, 0.5906], ["Ga", 0.167, 0.6671, 0.5482], ["Ga", 0.3341, 0.0007, 0.5483], ["Ga", 0.1664, 0.1661, 0.5488], ["Ga", 0.3341, 0.5002, 0.5482], ["Ga", 0.5009, 0.8337, 0.5483], ["Ga", 0.5004, 0.3342, 0.5484], ["Ga", 0.6655, 0.6668, 0.5481], ["Ga", 0.8334, 0.9997, 0.5485], ["Ga", 0.6672, 0.167, 0.5484], ["Ga", 0.8331, 0.4998, 0.5481], ["Ga", 0.0002, 0.8341, 0.5478], ["Ga", 0.0002, 0.3328, 0.5483], ["N", 0.0, 0.5, 0.5345], ["N", 0.1667, 0.8333, 0.5345], ["N", 0.0, 0.0, 0.5345], ["N", 0.1667, 0.3333, 0.5345], ["N", 0.3333, 0.6667, 0.5345], ["N", 0.3333, 0.1667, 0.5345], ["N", 0.5, 0.5, 0.5345], ["N", 0.6667, 0.8333, 0.5345], ["N", 0.5, 0.0, 0.5345], ["N", 0.6667, 0.3333, 0.5345], ["N", 0.8333, 0.6667, 0.5345], ["N", 0.8333, 0.1667, 0.5345], ["Ga", 0.0, 0.5, 0.4924], ["Ga", 0.1667, 0.8333, 0.4924], ["Ga", 0.0, 0.0, 0.4924], ["Ga", 0.1667, 0.3333, 0.4924], ["Ga", 0.3333, 0.6667, 0.4924], ["Ga", 0.3333, 0.1667, 0.4924], ["Ga", 0.5, 0.5, 0.4924], ["Ga", 0.6667, 0.8333, 0.4924], ["Ga", 0.5, 0.0, 0.4924], ["Ga", 0.6667, 0.3333, 0.4924], ["Ga", 0.8333, 0.6667, 0.4924], ["Ga", 0.8333, 0.1667, 0.4924], ["N", 0.1667, 0.6667, 0.4786], ["N", 0.3333, 1.0, 0.4786], ["N", 0.1667, 0.1667, 0.4786], ["N", 0.3333, 0.5, 0.4786], ["N", 0.5, 0.8333, 0.4786], ["N", 0.5, 0.3333, 0.4786], ["N", 0.6667, 0.6667, 0.4786], ["N", 0.8333, 1.0, 0.4786], ["N", 0.6667, 0.1667, 0.4786], ["N", 0.8333, 0.5, 0.4786], ["N", 0.0, 0.8333, 0.4786], ["N", 1.0, 0.3333, 0.4786], ["Ga", 0.1667, 0.6667, 0.4364], ["Ga", 0.3333, 1.0, 0.4364], ["Ga", 0.1667, 0.1667, 0.4364], ["Ga", 0.3333, 0.5, 0.4364], ["Ga", 0.5, 0.8333, 0.4364], ["Ga", 0.5, 0.3333, 0.4364], ["Ga", 0.6667, 0.6667, 0.4364], ["Ga", 0.8333, 1.0, 0.4364], ["Ga", 0.6667, 0.1667, 0.4364], ["Ga", 0.8333, 0.5, 0.4364], ["Ga", 0.0, 0.8333, 0.4364], ["Ga", 1.0, 0.3333, 0.4364], ["N", 0.0, 0.5, 0.4226], ["N", 0.1667, 0.8333, 0.4226], ["N", 0.0, 0.0, 0.4226], ["N", 0.1667, 0.3333, 0.4226], ["N", 0.3333, 0.6667, 0.4226], ["N", 0.3333, 0.1667, 0.4226], ["N", 0.5, 0.5, 0.4226], ["N", 0.6667, 0.8333, 0.4226], ["N", 0.5, 0.0, 0.4226], ["N", 0.6667, 0.3333, 0.4226], ["N", 0.8333, 0.6667, 0.4226], ["N", 0.8333, 0.1667, 0.4226], ["Ga", 0.0, 0.5, 0.3805], ["Ga", 0.1667, 0.8333, 0.3805], ["Ga", 0.0, 0.0, 0.3805], ["Ga", 0.1667, 0.3333, 0.3805], ["Ga", 0.3333, 0.6667, 0.3805], ["Ga", 0.3333, 0.1667, 0.3805], ["Ga", 0.5, 0.5, 0.3805], ["Ga", 0.6667, 0.8333, 0.3805], ["Ga", 0.5, 0.0, 0.3805], ["Ga", 0.6667, 0.3333, 0.3805], ["Ga", 0.8333, 0.6667, 0.3805], ["Ga", 0.8333, 0.1667, 0.3805], ["N", 0.1667, 0.6667, 0.3667], ["N", 0.3333, 1.0, 0.3667], ["N", 0.1667, 0.1667, 0.3667], ["N", 0.3333, 0.5, 0.3667], ["N", 0.5, 0.8333, 0.3667], ["N", 0.5, 0.3333, 0.3667], ["N", 0.6667, 0.6667, 0.3667], ["N", 0.8333, 1.0, 0.3667], ["N", 0.6667, 0.1667, 0.3667], ["N", 0.8333, 0.5, 0.3667], ["N", 0.0, 0.8333, 0.3667], ["N", 1.0, 0.3333, 0.3667], ["H", 0.3333, 1.0, 0.3447], ["H", 0.1667, 0.1667, 0.3447], ["H", 0.3333, 0.5, 0.3447], ["H", 0.5, 0.8333, 0.3447], ["H", 0.6667, 0.6667, 0.3447], ["H", 0.6667, 0.1667, 0.3447], ["H", 0.8333, 0.5, 0.3447], ["H", 0.0, 0.8333, 0.3447], ["H", 1.0, 0.3333, 0.3447], ["Ga", 0.9981, 0.5065, 0.999], ["Ga", 0.1616, 0.8371, 0.9991], ["Ga", 0.9974, 0.0025, 0.0022], ["Ga", 0.1649, 0.3357, 0.9997], ["Ga", 0.3304, 0.6686, 0.0019], ["Ga", 0.3287, 0.1706, 0.9992], ["Ga", 0.4982, 0.5003, 0.9995], ["Ga", 0.662, 0.8325, 0.0029], ["Ga", 0.4966, 0.0019, 0.0007], ["Ga", 0.665, 0.3377, 0.0007], ["Ga", 0.831, 0.6678, 0.9994], ["Ga", 0.8262, 0.1647, 0.9994], ["N", 0.1644, 0.6707, 0.0139], ["N", 0.3301, 0.004, 0.0131], ["N", 0.1638, 0.1703, 0.0145], ["N", 0.3319, 0.5019, 0.0139], ["N", 0.4971, 0.8359, 0.015], ["N", 0.4959, 0.3337, 0.0137], ["N", 0.6639, 0.6652, 0.0144], ["N", 0.8291, 0.0017, 0.0146], ["N", 0.6626, 0.1697, 0.0137], ["N", 0.8319, 0.5026, 0.0141], ["N", 0.9964, 0.8336, 0.0146], ["N", 0.9956, 0.3354, 0.0115], ["Ga", 0.166, 0.6674, 0.0558], ["Ga", 0.3326, 0.0006, 0.0554], ["Ga", 0.1669, 0.1674, 0.0561], ["Ga", 0.3336, 0.5001, 0.0559], ["Ga", 0.4996, 0.8338, 0.0566], ["Ga", 0.4993, 0.3332, 0.0557], ["Ga", 0.6667, 0.6657, 0.0561], ["Ga", 0.8332, 0.0006, 0.0564], ["Ga", 0.6662, 0.1672, 0.0558], ["Ga", 0.8335, 0.5007, 0.0558], ["Ga", 0.9996, 0.8327, 0.056], ["Ga", 0.9995, 0.3338, 0.055], ["N", 0.0, 0.5, 0.0697], ["N", 0.1667, 0.8333, 0.0697], ["N", 0.0, 0.0, 0.0697], ["N", 0.1667, 0.3333, 0.0697], ["N", 0.3333, 0.6667, 0.0697], ["N", 0.3333, 0.1667, 0.0697], ["N", 0.5, 0.5, 0.0697], ["N", 0.6667, 0.8333, 0.0697], ["N", 0.5, 0.0, 0.0697], ["N", 0.6667, 0.3333, 0.0697], ["N", 0.8333, 0.6667, 0.0697], ["N", 0.8333, 0.1667, 0.0697], ["Ga", 0.0, 0.5, 0.1119], ["Ga", 0.1667, 0.8333, 0.1119], ["Ga", 0.0, 0.0, 0.1119], ["Ga", 0.1667, 0.3333, 0.1119], ["Ga", 0.3333, 0.6667, 0.1119], ["Ga", 0.3333, 0.1667, 0.1119], ["Ga", 0.5, 0.5, 0.1119], ["Ga", 0.6667, 0.8333, 0.1119], ["Ga", 0.5, 0.0, 0.1119], ["Ga", 0.6667, 0.3333, 0.1119], ["Ga", 0.8333, 0.6667, 0.1119], ["Ga", 0.8333, 0.1667, 0.1119], ["N", 0.1667, 0.6667, 0.1256], ["N", 0.3333, 1.0, 0.1256], ["N", 0.1667, 0.1667, 0.1256], ["N", 0.3333, 0.5, 0.1256], ["N", 0.5, 0.8333, 0.1256], ["N", 0.5, 0.3333, 0.1256], ["N", 0.6667, 0.6667, 0.1256], ["N", 0.8333, 1.0, 0.1256], ["N", 0.6667, 0.1667, 0.1256], ["N", 0.8333, 0.5, 0.1256], ["N", 0.0, 0.8333, 0.1256], ["N", 1.0, 0.3333, 0.1256], ["Ga", 0.1667, 0.6667, 0.1678], ["Ga", 0.3333, 1.0, 0.1678], ["Ga", 0.1667, 0.1667, 0.1678], ["Ga", 0.3333, 0.5, 0.1678], ["Ga", 0.5, 0.8333, 0.1678], ["Ga", 0.5, 0.3333, 0.1678], ["Ga", 0.6667, 0.6667, 0.1678], ["Ga", 0.8333, 1.0, 0.1678], ["Ga", 0.6667, 0.1667, 0.1678], ["Ga", 0.8333, 0.5, 0.1678], ["Ga", 0.0, 0.8333, 0.1678], ["Ga", 1.0, 0.3333, 0.1678], ["N", 0.0, 0.5, 0.1816], ["N", 0.1667, 0.8333, 0.1816], ["N", 0.0, 0.0, 0.1816], ["N", 0.1667, 0.3333, 0.1816], ["N", 0.3333, 0.6667, 0.1816], ["N", 0.3333, 0.1667, 0.1816], ["N", 0.5, 0.5, 0.1816], ["N", 0.6667, 0.8333, 0.1816], ["N", 0.5, 0.0, 0.1816], ["N", 0.6667, 0.3333, 0.1816], ["N", 0.8333, 0.6667, 0.1816], ["N", 0.8333, 0.1667, 0.1816], ["Ga", 0.0, 0.5, 0.2237], ["Ga", 0.1667, 0.8333, 0.2237], ["Ga", 0.0, 0.0, 0.2237], ["Ga", 0.1667, 0.3333, 0.2237], ["Ga", 0.3333, 0.6667, 0.2237], ["Ga", 0.3333, 0.1667, 0.2237], ["Ga", 0.5, 0.5, 0.2237], ["Ga", 0.6667, 0.8333, 0.2237], ["Ga", 0.5, 0.0, 0.2237], ["Ga", 0.6667, 0.3333, 0.2237], ["Ga", 0.8333, 0.6667, 0.2237], ["Ga", 0.8333, 0.1667, 0.2237], ["N", 0.1667, 0.6667, 0.2375], ["N", 0.3333, 1.0, 0.2375], ["N", 0.1667, 0.1667, 0.2375], ["N", 0.3333, 0.5, 0.2375], ["N", 0.5, 0.8333, 0.2375], ["N", 0.5, 0.3333, 0.2375], ["N", 0.6667, 0.6667, 0.2375], ["N", 0.8333, 1.0, 0.2375], ["N", 0.6667, 0.1667, 0.2375], ["N", 0.8333, 0.5, 0.2375], ["N", 0.0, 0.8333, 0.2375], ["N", 1.0, 0.3333, 0.2375], ["H", 0.3333, 1.0, 0.2595], ["H", 0.1667, 0.1667, 0.2595], ["H", 0.3333, 0.5, 0.2595], ["H", 0.5, 0.8333, 0.2595], ["H", 0.6667, 0.6667, 0.2595], ["H", 0.6667, 0.1667, 0.2595], ["H", 0.8333, 0.5, 0.2595], ["H", 0.0, 0.8333, 0.2595], ["H", 1.0, 0.3333, 0.2595], ["O", 0.9694, 0.2834, 0.7455], ["Nb", 0.8146, 0.6142, 0.7153], ["N", 0.51, 0.4951, 0.6467], ["Nb", 0.6492, 0.0163, 0.9326], ["N", 0.9867, 0.6597, 0.6861], ["O", 0.8383, 0.1579, 0.6451], ["O", 0.1122, 0.273, 0.8595], ["N", 0.6148, 0.4758, 0.8052], ["O", 0.4526, 0.4755, 0.8533], ["O", 0.9237, 0.165, 0.8154], ["N", 0.8299, 0.7819, 0.6933], ["N", 0.3531, 0.6913, 0.8629], ["O", 0.7814, 0.9955, 0.7478], ["O", 0.4834, 0.9771, 0.9607], ["Ti", 0.5072, 0.6584, 0.9389], ["O", 0.6504, 0.8141, 0.9627], ["O", 0.6668, 0.1638, 0.7362], ["Ti", 0.3319, 0.9877, 0.6598], ["N", 0.5078, 0.1786, 0.6897], ["Nb", 0.0119, 0.8087, 0.8238], ["O", 0.1214, 0.7772, 0.8503], ["O", 0.4612, 0.865, 0.8105], ["O", 0.0454, 0.5251, 0.8824], ["O", 0.7707, 0.955, 0.9162], ["O", 0.6092, 0.1287, 0.91], ["Ti", 0.1877, 0.6926, 0.8748], ["Nb", 0.6951, 0.66, 0.7866], ["O", 0.6569, 0.4959, 0.6935], ["N", 0.0944, 0.0243, 0.8242], ["Ti", 0.979, 0.8096, 0.6656], ["O", 0.3384, 0.8401, 0.6379], ["O", 0.5274, 0.6787, 0.7831], ["Nb", 0.066, 0.6747, 0.7682], ["O", 0.999, 0.5527, 0.9603], ["O", 0.3615, 0.5167, 0.9127], ["N", 0.6251, 0.7895, 0.8623], ["Ti", 0.6313, 0.9931, 0.7301], ["O", 0.9133, 0.4606, 0.837], ["N", 0.1318, 0.7935, 0.7364], ["Nb", 0.1336, 0.9953, 0.9356], ["O", 0.8357, 0.8413, 0.8037], ["O", 0.5462, 0.0401, 0.6448], ["O", 0.3023, 0.1844, 0.9595], ["O", 0.3584, 0.355, 0.6908], ["O", 0.3681, 0.1734, 0.644], ["O", 0.667, 0.327, 0.645], ["Ti", 0.8346, 0.3324, 0.7463], ["Nb", 0.521, 0.8953, 0.8491], ["Nb", 0.2267, 0.0605, 0.785], ["O", 0.1803, 0.5114, 0.6911], ["N", 0.8248, 0.6917, 0.6418], ["Nb", 0.476, 0.827, 0.6645], ["O", 0.2157, 0.6414, 0.7772], ["O", 0.8372, 0.3366, 0.6944], ["O", 0.3194, 0.026, 0.9144], ["O", 0.3363, 0.6817, 0.9616], ["O", 0.4824, 0.8271, 0.9189], ["O", 0.9561, 0.1009, 0.6991], ["Nb", 0.0065, 0.5015, 0.6815], ["O", 0.7809, 0.335, 0.7833], ["Ti", 0.4864, 0.3309, 0.6701], ["N", 0.3859, 0.8898, 0.6922], ["Ti", 0.9835, 0.6727, 0.9378], ["Ti", 0.834, 0.8503, 0.9431], ["N", 0.7426, 0.6534, 0.7496], ["Ti", 0.7772, 0.4457, 0.8113], ["O", 0.0047, 0.4891, 0.6427], ["N", 0.6514, 0.3419, 0.8508], ["N", 0.1632, 0.8498, 0.9577], ["O", 0.4646, 0.8698, 0.749], ["O", 0.4341, 0.9845, 0.8666], ["N", 0.9025, 0.6378, 0.7979], ["Ti", 0.3272, 0.8186, 0.9411], ["Nb", 0.8013, 0.8266, 0.8803], ["N", 0.8299, 0.6753, 0.9579], ["Ti", 0.9639, 0.1198, 0.7378], ["Nb", 0.6482, 0.477, 0.9329], ["Ti", 0.4486, 0.1328, 0.8908], ["O", 0.3458, 0.1888, 0.8644], ["N", 0.0751, 0.0882, 0.7673], ["Nb", 0.4623, 0.6152, 0.877], ["O", 0.1888, 0.7395, 0.9124], ["N", 0.6429, 0.6696, 0.9118], ["Nb", 0.8467, 0.4171, 0.8748], ["O", 0.3653, 0.6436, 0.6421], ["O", 0.3373, 0.077, 0.7515], ["O", 0.4883, 0.6776, 0.6871], ["N", 0.9713, 0.8583, 0.9143], ["O", 0.1821, 0.1742, 0.9103], ["N", 0.4941, 0.4957, 0.9577], ["N", 0.6687, 0.8454, 0.6471], ["Ti", 0.1437, 0.1422, 0.8687], ["O", 0.8537, 0.2603, 0.882], ["O", 0.5167, 0.3348, 0.9102], ["Ti", 0.8475, 0.0239, 0.666], ["Nb", 0.287, 0.944, 0.7207], ["Ti", 0.3035, 0.3314, 0.9374], ["Nb", 0.6732, 0.6804, 0.6649], ["Ti", 0.8985, 0.1573, 0.8546], ["O", 0.2001, 0.3622, 0.6433], ["Ti", 0.4114, 0.7509, 0.7795], ["O", 0.6679, 0.0064, 0.6898], ["O", 0.2018, 0.9828, 0.6904], ["O", 0.1888, 0.3502, 0.9599], ["Ti", 0.958, 0.0343, 0.8011], ["O", 0.8247, 0.5232, 0.9089], ["O", 0.8584, 0.7319, 0.8561], ["Nb", 0.6639, 0.1963, 0.6726], ["O", 0.6654, 0.3711, 0.9614], ["O", 0.1472, 0.8863, 0.641], ["N", 0.9319, 0.0176, 0.8684], ["O", 0.6994, 0.0482, 0.8482], ["Nb", 0.3216, 0.4845, 0.6702], ["N", 0.1523, 0.8628, 0.792], ["O", 0.7742, 0.1288, 0.9611], ["N", 0.9142, 0.5281, 0.7401], ["Nb", 0.4946, 0.3408, 0.8355], ["N", 0.993, 0.9918, 0.9617], ["O", 0.969, 0.9875, 0.6456], ["O", 0.3795, 0.1992, 0.8067]]}, "structure_after_r2scan": {"lattice_angstrom": [[9.567, 5.524, 0.0], [-9.567, 5.524, 0.0], [0.0, 0.0, 46.436]], "sites_fractional": [["Ga", 0.0015, 0.4983, 0.6037], ["Ga", 0.1705, 0.8354, 0.6037], ["Ga", 0.0011, 0.997, 0.6049], ["Ga", 0.1716, 0.3359, 0.6041], ["Ga", 0.3347, 0.6673, 0.6037], ["Ga", 0.3388, 0.1695, 0.6041], ["Ga", 0.5025, 0.5005, 0.6053], ["Ga", 0.6713, 0.8348, 0.6048], ["Ga", 0.5014, 0.9974, 0.6042], ["Ga", 0.669, 0.3327, 0.6045], ["Ga", 0.8344, 0.6676, 0.6022], ["Ga", 0.8366, 0.1654, 0.6046], ["N", 0.1668, 0.666, 0.5907], ["N", 0.3379, 0.0031, 0.59], ["N", 0.1687, 0.1658, 0.5918], ["N", 0.3367, 0.5001, 0.5897], ["N", 0.5047, 0.8337, 0.5903], ["N", 0.5045, 0.3353, 0.5905], ["N", 0.666, 0.6671, 0.5898], ["N", 0.8368, 0.0004, 0.5904], ["N", 0.6706, 0.1671, 0.5908], ["N", 0.835, 0.4989, 0.5907], ["N", 0.0025, 0.8342, 0.5893], ["N", 0.0025, 0.3319, 0.5908], ["Ga", 0.1668, 0.6668, 0.5484], ["Ga", 0.3342, 0.0007, 0.5483], ["Ga", 0.1668, 0.1662, 0.5489], ["Ga", 0.3343, 0.5, 0.5483], ["Ga", 0.5011, 0.8336, 0.5484], ["Ga", 0.5007, 0.3341, 0.5485], ["Ga", 0.6657, 0.6667, 0.5483], ["Ga", 0.8335, 0.9997, 0.5485], ["Ga", 0.6672, 0.1668, 0.5486], ["Ga", 0.8333, 0.4996, 0.5483], ["Ga", 0.0004, 0.834, 0.548], ["Ga", 0.0003, 0.3328, 0.5485], ["N", 0.0, 0.5, 0.5345], ["N", 0.1667, 0.8333, 0.5345], ["N", 0.0, 0.0, 0.5345], ["N", 0.1667, 0.3333, 0.5345], ["N", 0.3333, 0.6667, 0.5345], ["N", 0.3333, 0.1667, 0.5345], ["N", 0.5, 0.5, 0.5345], ["N", 0.6667, 0.8333, 0.5345], ["N", 0.5, 0.0, 0.5345], ["N", 0.6667, 0.3333, 0.5345], ["N", 0.8333, 0.6667, 0.5345], ["N", 0.8333, 0.1667, 0.5345], ["Ga", 0.0, 0.5, 0.4924], ["Ga", 0.1667, 0.8333, 0.4924], ["Ga", 0.0, 0.0, 0.4924], ["Ga", 0.1667, 0.3333, 0.4924], ["Ga", 0.3333, 0.6667, 0.4924], ["Ga", 0.3333, 0.1667, 0.4924], ["Ga", 0.5, 0.5, 0.4924], ["Ga", 0.6667, 0.8333, 0.4924], ["Ga", 0.5, 0.0, 0.4924], ["Ga", 0.6667, 0.3333, 0.4924], ["Ga", 0.8333, 0.6667, 0.4924], ["Ga", 0.8333, 0.1667, 0.4924], ["N", 0.1667, 0.6667, 0.4786], ["N", 0.3333, 1.0, 0.4786], ["N", 0.1667, 0.1667, 0.4786], ["N", 0.3333, 0.5, 0.4786], ["N", 0.5, 0.8333, 0.4786], ["N", 0.5, 0.3333, 0.4786], ["N", 0.6667, 0.6667, 0.4786], ["N", 0.8333, 1.0, 0.4786], ["N", 0.6667, 0.1667, 0.4786], ["N", 0.8333, 0.5, 0.4786], ["N", 0.0, 0.8333, 0.4786], ["N", 1.0, 0.3333, 0.4786], ["Ga", 0.1667, 0.6667, 0.4364], ["Ga", 0.3333, 1.0, 0.4364], ["Ga", 0.1667, 0.1667, 0.4364], ["Ga", 0.3333, 0.5, 0.4364], ["Ga", 0.5, 0.8333, 0.4364], ["Ga", 0.5, 0.3333, 0.4364], ["Ga", 0.6667, 0.6667, 0.4364], ["Ga", 0.8333, 1.0, 0.4364], ["Ga", 0.6667, 0.1667, 0.4364], ["Ga", 0.8333, 0.5, 0.4364], ["Ga", 0.0, 0.8333, 0.4364], ["Ga", 1.0, 0.3333, 0.4364], ["N", 0.0, 0.5, 0.4226], ["N", 0.1667, 0.8333, 0.4226], ["N", 0.0, 0.0, 0.4226], ["N", 0.1667, 0.3333, 0.4226], ["N", 0.3333, 0.6667, 0.4226], ["N", 0.3333, 0.1667, 0.4226], ["N", 0.5, 0.5, 0.4226], ["N", 0.6667, 0.8333, 0.4226], ["N", 0.5, 0.0, 0.4226], ["N", 0.6667, 0.3333, 0.4226], ["N", 0.8333, 0.6667, 0.4226], ["N", 0.8333, 0.1667, 0.4226], ["Ga", 0.0, 0.5, 0.3805], ["Ga", 0.1667, 0.8333, 0.3805], ["Ga", 0.0, 0.0, 0.3805], ["Ga", 0.1667, 0.3333, 0.3805], ["Ga", 0.3333, 0.6667, 0.3805], ["Ga", 0.3333, 0.1667, 0.3805], ["Ga", 0.5, 0.5, 0.3805], ["Ga", 0.6667, 0.8333, 0.3805], ["Ga", 0.5, 0.0, 0.3805], ["Ga", 0.6667, 0.3333, 0.3805], ["Ga", 0.8333, 0.6667, 0.3805], ["Ga", 0.8333, 0.1667, 0.3805], ["N", 0.1667, 0.6667, 0.3667], ["N", 0.3333, 1.0, 0.3667], ["N", 0.1667, 0.1667, 0.3667], ["N", 0.3333, 0.5, 0.3667], ["N", 0.5, 0.8333, 0.3667], ["N", 0.5, 0.3333, 0.3667], ["N", 0.6667, 0.6667, 0.3667], ["N", 0.8333, 1.0, 0.3667], ["N", 0.6667, 0.1667, 0.3667], ["N", 0.8333, 0.5, 0.3667], ["N", 0.0, 0.8333, 0.3667], ["N", 1.0, 0.3333, 0.3667], ["H", 0.3333, 1.0, 0.3447], ["H", 0.1667, 0.1667, 0.3447], ["H", 0.3333, 0.5, 0.3447], ["H", 0.5, 0.8333, 0.3447], ["H", 0.6667, 0.6667, 0.3447], ["H", 0.6667, 0.1667, 0.3447], ["H", 0.8333, 0.5, 0.3447], ["H", 0.0, 0.8333, 0.3447], ["H", 1.0, 0.3333, 0.3447], ["Ga", 0.9986, 0.5033, 0.9993], ["Ga", 0.1627, 0.8337, 0.999], ["Ga", 0.9984, 0.9996, 0.0017], ["Ga", 0.1656, 0.3334, 0.9996], ["Ga", 0.331, 0.666, 0.0016], ["Ga", 0.3293, 0.168, 0.9993], ["Ga", 0.4987, 0.4977, 0.9992], ["Ga", 0.6634, 0.8302, 0.002], ["Ga", 0.4975, 0.999, 0.0003], ["Ga", 0.6655, 0.335, 0.001], ["Ga", 0.8321, 0.665, 0.9991], ["Ga", 0.8268, 0.1619, 0.9992], ["N", 0.1653, 0.6679, 0.014], ["N", 0.3314, 0.0017, 0.013], ["N", 0.1643, 0.1681, 0.0144], ["N", 0.3324, 0.4995, 0.0137], ["N", 0.4985, 0.8334, 0.0146], ["N", 0.4964, 0.3314, 0.0138], ["N", 0.6648, 0.6632, 0.014], ["N", 0.8303, 0.999, 0.0143], ["N", 0.6633, 0.1667, 0.0135], ["N", 0.8327, 0.5002, 0.0142], ["N", 0.9974, 0.8312, 0.0145], ["N", 0.9962, 0.3324, 0.0116], ["Ga", 0.1662, 0.6672, 0.0558], ["Ga", 0.3328, 0.0003, 0.0553], ["Ga", 0.1667, 0.1671, 0.056], ["Ga", 0.3336, 0.4998, 0.0558], ["Ga", 0.4999, 0.8335, 0.0563], ["Ga", 0.4992, 0.3331, 0.0557], ["Ga", 0.6668, 0.6657, 0.0558], ["Ga", 0.8332, 0.0001, 0.0561], ["Ga", 0.6661, 0.1667, 0.0557], ["Ga", 0.8336, 0.5008, 0.0559], ["Ga", 0.9996, 0.8324, 0.0559], ["Ga", 0.9995, 0.3334, 0.055], ["N", 0.0, 0.5, 0.0697], ["N", 0.1667, 0.8333, 0.0697], ["N", 0.0, 0.0, 0.0697], ["N", 0.1667, 0.3333, 0.0697], ["N", 0.3333, 0.6667, 0.0697], ["N", 0.3333, 0.1667, 0.0697], ["N", 0.5, 0.5, 0.0697], ["N", 0.6667, 0.8333, 0.0697], ["N", 0.5, 0.0, 0.0697], ["N", 0.6667, 0.3333, 0.0697], ["N", 0.8333, 0.6667, 0.0697], ["N", 0.8333, 0.1667, 0.0697], ["Ga", 0.0, 0.5, 0.1119], ["Ga", 0.1667, 0.8333, 0.1119], ["Ga", 0.0, 0.0, 0.1119], ["Ga", 0.1667, 0.3333, 0.1119], ["Ga", 0.3333, 0.6667, 0.1119], ["Ga", 0.3333, 0.1667, 0.1119], ["Ga", 0.5, 0.5, 0.1119], ["Ga", 0.6667, 0.8333, 0.1119], ["Ga", 0.5, 0.0, 0.1119], ["Ga", 0.6667, 0.3333, 0.1119], ["Ga", 0.8333, 0.6667, 0.1119], ["Ga", 0.8333, 0.1667, 0.1119], ["N", 0.1667, 0.6667, 0.1256], ["N", 0.3333, 1.0, 0.1256], ["N", 0.1667, 0.1667, 0.1256], ["N", 0.3333, 0.5, 0.1256], ["N", 0.5, 0.8333, 0.1256], ["N", 0.5, 0.3333, 0.1256], ["N", 0.6667, 0.6667, 0.1256], ["N", 0.8333, 1.0, 0.1256], ["N", 0.6667, 0.1667, 0.1256], ["N", 0.8333, 0.5, 0.1256], ["N", 0.0, 0.8333, 0.1256], ["N", 1.0, 0.3333, 0.1256], ["Ga", 0.1667, 0.6667, 0.1678], ["Ga", 0.3333, 1.0, 0.1678], ["Ga", 0.1667, 0.1667, 0.1678], ["Ga", 0.3333, 0.5, 0.1678], ["Ga", 0.5, 0.8333, 0.1678], ["Ga", 0.5, 0.3333, 0.1678], ["Ga", 0.6667, 0.6667, 0.1678], ["Ga", 0.8333, 1.0, 0.1678], ["Ga", 0.6667, 0.1667, 0.1678], ["Ga", 0.8333, 0.5, 0.1678], ["Ga", 0.0, 0.8333, 0.1678], ["Ga", 1.0, 0.3333, 0.1678], ["N", 0.0, 0.5, 0.1816], ["N", 0.1667, 0.8333, 0.1816], ["N", 0.0, 0.0, 0.1816], ["N", 0.1667, 0.3333, 0.1816], ["N", 0.3333, 0.6667, 0.1816], ["N", 0.3333, 0.1667, 0.1816], ["N", 0.5, 0.5, 0.1816], ["N", 0.6667, 0.8333, 0.1816], ["N", 0.5, 0.0, 0.1816], ["N", 0.6667, 0.3333, 0.1816], ["N", 0.8333, 0.6667, 0.1816], ["N", 0.8333, 0.1667, 0.1816], ["Ga", 0.0, 0.5, 0.2237], ["Ga", 0.1667, 0.8333, 0.2237], ["Ga", 0.0, 0.0, 0.2237], ["Ga", 0.1667, 0.3333, 0.2237], ["Ga", 0.3333, 0.6667, 0.2237], ["Ga", 0.3333, 0.1667, 0.2237], ["Ga", 0.5, 0.5, 0.2237], ["Ga", 0.6667, 0.8333, 0.2237], ["Ga", 0.5, 0.0, 0.2237], ["Ga", 0.6667, 0.3333, 0.2237], ["Ga", 0.8333, 0.6667, 0.2237], ["Ga", 0.8333, 0.1667, 0.2237], ["N", 0.1667, 0.6667, 0.2375], ["N", 0.3333, 1.0, 0.2375], ["N", 0.1667, 0.1667, 0.2375], ["N", 0.3333, 0.5, 0.2375], ["N", 0.5, 0.8333, 0.2375], ["N", 0.5, 0.3333, 0.2375], ["N", 0.6667, 0.6667, 0.2375], ["N", 0.8333, 1.0, 0.2375], ["N", 0.6667, 0.1667, 0.2375], ["N", 0.8333, 0.5, 0.2375], ["N", 0.0, 0.8333, 0.2375], ["N", 1.0, 0.3333, 0.2375], ["H", 0.3333, 1.0, 0.2595], ["H", 0.1667, 0.1667, 0.2595], ["H", 0.3333, 0.5, 0.2595], ["H", 0.5, 0.8333, 0.2595], ["H", 0.6667, 0.6667, 0.2595], ["H", 0.6667, 0.1667, 0.2595], ["H", 0.8333, 0.5, 0.2595], ["H", 0.0, 0.8333, 0.2595], ["H", 1.0, 0.3333, 0.2595], ["O", 0.9893, 0.2857, 0.7446], ["Nb", 0.8195, 0.6083, 0.715], ["N", 0.5111, 0.4898, 0.6467], ["Nb", 0.6558, 0.0077, 0.9326], ["N", 0.9911, 0.6602, 0.6854], ["O", 0.8426, 0.1542, 0.6452], ["O", 0.1198, 0.264, 0.8584], ["N", 0.628, 0.4728, 0.8061], ["O", 0.4537, 0.4639, 0.8527], ["O", 0.9316, 0.1592, 0.8141], ["N", 0.8293, 0.7777, 0.6931], ["N", 0.3572, 0.6819, 0.8626], ["O", 0.7977, 0.9957, 0.7489], ["O", 0.4879, 0.9703, 0.9604], ["Ti", 0.5134, 0.653, 0.9379], ["O", 0.6569, 0.8115, 0.9618], ["O", 0.6812, 0.1673, 0.7367], ["Ti", 0.3361, 0.9889, 0.6594], ["N", 0.5134, 0.1756, 0.6899], ["Nb", 0.0239, 0.8019, 0.8237], ["O", 0.1294, 0.7664, 0.8502], ["O", 0.4649, 0.8572, 0.8098], ["O", 0.0478, 0.5116, 0.884], ["O", 0.7763, 0.9474, 0.915], ["O", 0.6159, 0.1196, 0.9098], ["Ti", 0.1884, 0.6768, 0.8754], ["Nb", 0.7021, 0.6539, 0.7864], ["O", 0.6599, 0.488, 0.6932], ["N", 0.1046, 0.0154, 0.8242], ["Ti", 0.9787, 0.8046, 0.6653], ["O", 0.3461, 0.8432, 0.6363], ["O", 0.5359, 0.673, 0.7822], ["Nb", 0.0796, 0.674, 0.7669], ["O", 0.0015, 0.5436, 0.9605], ["O", 0.3669, 0.5095, 0.9124], ["N", 0.6283, 0.7787, 0.8615], ["Ti", 0.6511, 0.9972, 0.7312], ["O", 0.9185, 0.4662, 0.8389], ["N", 0.1404, 0.7922, 0.7354], ["Nb", 0.141, 0.9897, 0.9355], ["O", 0.8432, 0.8345, 0.8024], ["O", 0.5524, 0.0373, 0.6451], ["O", 0.3049, 0.1782, 0.9596], ["O", 0.3636, 0.3534, 0.691], ["O", 0.3743, 0.1696, 0.6437], ["O", 0.6719, 0.3232, 0.6451], ["Ti", 0.8511, 0.3315, 0.7464], ["Nb", 0.5242, 0.8874, 0.8487], ["Nb", 0.2372, 0.055, 0.7858], ["O", 0.1877, 0.5119, 0.6914], ["N", 0.8246, 0.6875, 0.642], ["Nb", 0.4781, 0.8247, 0.6636], ["O", 0.2277, 0.6372, 0.7751], ["O", 0.8452, 0.3326, 0.6938], ["O", 0.327, 0.0184, 0.9147], ["O", 0.3371, 0.6764, 0.9615], ["O", 0.4871, 0.8194, 0.9185], ["O", 0.9629, 0.094, 0.6993], ["Nb", 0.013, 0.501, 0.6824], ["O", 0.8076, 0.339, 0.7838], ["Ti", 0.4958, 0.3328, 0.6711], ["N", 0.3886, 0.8836, 0.6913], ["Ti", 0.9889, 0.6646, 0.9383], ["Ti", 0.8421, 0.8448, 0.942], ["N", 0.747, 0.6421, 0.7491], ["Ti", 0.7938, 0.4497, 0.8107], ["O", 0.0086, 0.4869, 0.6434], ["N", 0.6554, 0.331, 0.8535], ["N", 0.1659, 0.8414, 0.9577], ["O", 0.4823, 0.8707, 0.7482], ["O", 0.4439, 0.9815, 0.8659], ["N", 0.9148, 0.6353, 0.7962], ["Ti", 0.333, 0.814, 0.9408], ["Nb", 0.804, 0.8205, 0.8794], ["N", 0.8355, 0.6708, 0.9575], ["Ti", 0.9788, 0.1195, 0.738], ["Nb", 0.6504, 0.4693, 0.9334], ["Ti", 0.4561, 0.1275, 0.8909], ["O", 0.3526, 0.1814, 0.8645], ["N", 0.0863, 0.0829, 0.7676], ["Nb", 0.4661, 0.6051, 0.8764], ["O", 0.1932, 0.7339, 0.9122], ["N", 0.6474, 0.6608, 0.9115], ["Nb", 0.8456, 0.406, 0.8759], ["O", 0.3647, 0.6406, 0.6422], ["O", 0.3485, 0.0704, 0.7522], ["O", 0.4927, 0.6734, 0.6863], ["N", 0.9798, 0.8559, 0.9137], ["O", 0.1883, 0.1691, 0.9102], ["N", 0.4977, 0.4907, 0.9577], ["N", 0.673, 0.8439, 0.6471], ["Ti", 0.1479, 0.133, 0.8687], ["O", 0.8581, 0.2496, 0.8809], ["O", 0.5206, 0.3252, 0.9109], ["Ti", 0.8518, 0.0206, 0.6662], ["Nb", 0.2987, 0.9455, 0.7203], ["Ti", 0.3057, 0.3259, 0.9374], ["Nb", 0.6737, 0.6775, 0.6656], ["Ti", 0.9036, 0.1512, 0.8533], ["O", 0.2033, 0.359, 0.6434], ["Ti", 0.4223, 0.7474, 0.7784], ["O", 0.6746, 0.005, 0.6906], ["O", 0.2156, 0.9887, 0.6906], ["O", 0.1904, 0.3436, 0.9598], ["Ti", 0.9685, 0.0275, 0.8014], ["O", 0.8266, 0.5148, 0.9093], ["O", 0.8684, 0.7315, 0.8551], ["Nb", 0.67, 0.1929, 0.6729], ["O", 0.6687, 0.3645, 0.9618], ["O", 0.1504, 0.8837, 0.6414], ["N", 0.9361, 0.0102, 0.8671], ["O", 0.7057, 0.0348, 0.8466], ["Nb", 0.3246, 0.4803, 0.6705], ["N", 0.1654, 0.8567, 0.7918], ["O", 0.7795, 0.1221, 0.9608], ["N", 0.9255, 0.5245, 0.7375], ["Nb", 0.5032, 0.3328, 0.836], ["N", 0.9978, 0.9847, 0.9613], ["O", 0.9707, 0.9843, 0.6451], ["O", 0.3908, 0.1923, 0.8072]]}, "definitions": "The barrier for holes is the channel's valence edge less the insulator's, and that for electrons is the insulator's conduction edge less the channel's. By our own rule, the glass's valence edge passes over one filled level for every 20 anions, which in oxides usually puts it 0.2 to 0.7 eV under the highest, and with nitrogen can put it further. Its conduction edge passes over up to as many empty levels that are spread over fewer than ten atoms.", "run_times": ["r²SCAN and HSE06 on the channel's crystal (4 atoms): 11 s on 16 vCPUs (Intel Xeon).", "melt, quench and vibrations of the glass with PET-MAD, 6 runs (106 atoms): 2,206 to 2,935 s each on 4 vCPUs (AMD EPYC).", "r²SCAN relaxation of the glass in the DFT code, with no result: 943 s on 16 vCPUs (Intel Xeon).", "r²SCAN relaxation of the glass in the DFT code, 5 runs (106 atoms): 494 to 1,170 s each on 16 vCPUs (Intel Xeon).", "levels of the glass in the DFT code, once with HSE06 and twice with dielectric-dependent PBE0, 5 runs (106 atoms): 465 to 590 s each on 16 vCPUs (Intel Xeon).", "melt and quench of the insulator on the channel with PET-MAD, 10 runs (288 atoms): 866 to 2,618 s each on 16 vCPUs (AMD EPYC, Intel Xeon).", "r²SCAN relaxation of the stack in the DFT code, 10 runs (378 atoms): 513 to 1,168 s each on 16 vCPUs (Intel Xeon)."]}